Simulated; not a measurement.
{"formula": "Ru3Sn7", "space_group": "Im-3m", "property": "relaxed structure and ground state", "method": {"name": "LDA", "program": "dft", "in_general": "The crystal is relaxed with density functional theory in a plane-wave PAW code, using LDA, the local density approximation, with spin. DFT starts from a learned potential's guess (PET-MAD or PET-OMat) where that lies near the starting structure, and from the starting structure too where the guess goes far. A few collinear magnetic orders are tried wherever a moment survives, and the relaxation keeps the starting symmetry unless such an order lowers it. All this is at 0 K, for perfectly ordered crystals, without zero-point energy, spin–orbit coupling, a Hubbard U or long-range dispersion forces.", "caveats": ["Its PAW files were made for PBE, and in tests two programs' LDA formation energies typically differed by 0.01 eV per atom, and by 0.02 in oxides."]}, "structure": {"cell": {"a": 9.271}, "sites": [["Ru", "12e", 0.3452, 0, 0], ["Sn", "12d", 0.25, 0, 0.5], ["Sn", "16f", 0.1611, 0.1611, 0.1611]], "relaxed_in": "LDA", "starting_structure": "a measured one from the Crystallography Open Database", "before_relaxation": {"space_group": "Im-3m", "cell": {"a": 9.353}, "sites": [["Ru", "12e", 0.3451, 0, 0], ["Sn", "12d", 0.25, 0, 0.5], ["Sn", "16f", 0.1611, 0.1611, 0.1611]]}}, "values": {"volume_Å3_per_atom": 19.92, "density_g_per_cm3": 9.45, "formation_energy_eV_per_atom": -0.233, "band_gap_eV": 0.0, "magnetic_order": "none"}, "measured": ["Measured at an unlisted temperature: a = 9.353 Å (Eriksson and Lanner, Acta Crystallographica E, 2001; COD 2200583). The relaxed volume is 2.6% smaller. In the measured cell, the relaxed fractional coordinates put every atom within 0.01 Å of its measured place."], "notes_on_the_results": {"notes": ["Relaxed Ru₃Sn₇: space group Im-3m, 20 atoms in the primitive cell, 19.92 Å³ per atom, 9.45 g/cm³", "Neighbours: Ru has 8 Sn (4 at 2.72 and 4 at 2.73 Å) and 1 Ru at 2.87 Å. Sn1 has 4 Ru at 2.73 Å and 4 Sn at 3.28 Å. Sn2 has 3 Ru at 2.72 Å and 4 Sn (1 at 2.86 and 3 at 2.99 Å).", "Formation energy: −0.233 eV per atom, from hcp Ru (space group P6_3/mmc) and white Sn (space group I4_1/amd; LDA puts this form 18 meV per atom lower than grey Sn).", "Magnetism: no moments. No lower state came from starting with parallel spins.", "Band gap (LDA): none, so it is a metal. The density of states at the Fermi level, averaged over about 0.1 eV, is 0.42 per eV per atom."]}, "run_times": {"this_calculation": ["LDA single point, 5 runs (20 atoms): from 13 s (3×3×3 k-mesh, spin-polarised) to 28 s (6×6×6 k-mesh) on 4 vCPUs (Intel Xeon), summing to 1.7 min.", "LDA relaxation (20 atoms, 4×4×4 k-mesh, 4 steps): 20 s on 4 vCPUs (Intel Xeon).", "LDA relaxation (20 atoms, 5×5×5 k-mesh, 4 steps): 19 s on 16 vCPUs (Intel Xeon).", "LDA single point with band energies (20 atoms, 5×5×5 k-mesh, bands at 29 k-points): 29 s on 4 vCPUs (Intel Xeon).", "Together these used 15 vCPU-minutes."]}}